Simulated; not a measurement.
{"formula": "K2NiBr5", "space_group": "P4/mmm", "property": "band gap", "method": {"name": "HSE06, without phonons or spin–orbit coupling", "program": "dft", "known_error": "In our tests HSE06 left no gap in two magnets that are measured to have one of about 1 eV or more."}, "notes": ["The calculation keeps the crystal's symmetry, so it could miss a gap that needs orbitals or charges to order, or atoms to pair.", "The remaining notes are on the crystal's structure and ground state.", "r²SCAN+U+rVV10 can choose the wrong magnetic order, or give one to a crystal that really has none."], "caution": "Some of these results are doubtful; see the notes after them.", "values": {"band_gap_eV": 0.0, "sizes_of_the_largest_moments_within_atomic_spheres_μB": {"Ni": 1.29}}, "structure": {"cell": {"a": 6.955, "c": 5.105}, "sites": [["K", "2e", 0, 0.5, 0.5], ["Ni", "1a", 0, 0, 0], ["Br", "1b", 0, 0, 0.5], ["Br", "4j", 0.2498, 0.2498, 0]], "relaxed_in": "r²SCAN+U+rVV10 (U = 2.4 eV on Ni)", "starting_structure": "a calculated one, made by putting other elements into a structure from the Materials Project or the Crystallography Open Database and relaxing it with the learned potential PET-OMat"}, "ground_state": {"method": "r²SCAN+U+rVV10", "program": "dft", "energy_above_hull_meV_per_atom": 101, "band_gap_eV": 0.0, "magnetic_order": "antiferromagnetic"}, "notes_on_the_results": {"notes": ["Those differ slightly, which adds to the error of any difference between the runs, and can by itself fail a check.", "The remaining notes are on the crystal's structure and ground state.", "The crystal comes out as a metal with its U, which suits insulators: a U favours moments, and an order of charges or orbitals that would open a gap can be missed."]}, "run_times": {"this_property": ["HSE06 single point with band energies (16 atoms, 32 k-points, bands at 2 k-points, spin-polarised): 1.7 min on 16 vCPUs (Intel Xeon).", "HSE06 single point with band energies (16 atoms, 32 k-points, bands at 2 k-points, spin-polarised): 56 s on 32 vCPUs (Intel Xeon).", "PBEsol+U single point, 5 runs (16 atoms, 8 k-points, spin-polarised): 8 to 18 s each on 4 vCPUs (Intel Xeon), summing to 71 s.", "PBEsol+U search for the lowest filling of the orbitals (16 atoms, 8 k-points, spin-polarised, light settings): 37 s on 4 vCPUs (Intel Xeon).", "PBEsol+U single point (16 atoms, 8 k-points, spin-polarised): 24 s on 4 vCPUs (Intel Xeon).", "Together these used 66 vCPU-minutes."]}}